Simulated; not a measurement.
{"formula": "La12Co5Ni", "space_group": "C2/m", "property": "magnetic ground state among collinear orders", "method": {"name": "r²SCAN+rVV10", "program": "dft", "known_error": "On metals of V to Ni other than oxides and halides in our tests, it told rightly whether a magnet has a net moment or is an antiferromagnet in 82 of 96, made strong magnets' net moments 14% too large on average, and gave moments to 13 of 22 that have no magnetic order. Its competing phases and elements may have used any of our builds. Put on one zero, their energies agreed within 0.13 meV per atom in nine of ten, but about one magnetic run in fifty ended in another state."}, "notes": ["The moments are spins alone, and a site's is that within a sphere whose radius is about 0.4 of its atom's shortest bond.", "A label such as Co1 counts that element's sites, in the structure's order.", "The polarisation is averaged over about 0.1 eV.", "r²SCAN puts the magnetic metals Cr, Fe and Co too low in energy beside many of their compounds, so one that has been made can seem unstable, most of all where that element is among its competing phases."], "caution": "Some of these results are doubtful; see the notes after them.", "values": {"magnetic_order": "ferromagnetic", "kind_of_order_is_decided_in_this_method": true, "net_moment_μB_per_formula_unit": 1.31, "magnetisation_T": 0.028, "site_moments_μB": {"Co1": 0.08, "Co2": 0.09, "Co3": 0.03}, "spin_polarisation_at_fermi_level_percent": 12, "list_of_orders": [{"order": "parallel spins", "energy_meV_per_magnetic_atom": 0}, {"order": "no moments", "energy_meV_per_magnetic_atom": 3.4}]}, "structure": {"cell": {"a": 7.014, "b": 12.264, "c": 12.748, "beta": 99.5}, "sites": [["La", "4i", 0.1901, 0, 0.6159], ["La", "4i", 0.3684, 0, 0.1168], ["La", "8j", 0.1339, 0.1662, 0.8858], ["La", "8j", 0.2015, 0.329, 0.6158], ["Co", "2a", 0, 0, 0], ["Co", "4g", 0, 0.3339, 0], ["Co", "4h", 0, 0.1664, 0.5], ["Ni", "2d", 0, 0.5, 0.5]], "relaxed_in": "r²SCAN+rVV10", "starting_structure": "a calculated one from the Alexandria database"}, "ground_state": {"method": "r²SCAN+rVV10", "program": "dft", "energy_above_hull_meV_per_atom": 120}, "notes_on_the_results": {"notes": ["By their coarse meshes of k-points, the list's energies can be several meV off.", "DFT often gives a metal weak moments that the real one lacks, so this one's may not be real.", "This is the lowest state found from 11 collinear starts. The list's distances and energies, per magnetic atom, are from rougher runs with fewer k-points, on the structure relaxed from parallel spins. With the full k-points, and relaxed only where that promised a gain, the best other state lies 5.7 meV per magnetic atom higher. Most of the moment lies outside the spheres of the atoms that count as magnetic, so these energies aren't couplings between those atoms' spins. The atoms that count as magnetic here are 3/5 of the Co."]}}